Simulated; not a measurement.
{"material": "amorphous SiO₂/largely crystalline HfO₂ with an oxide layer of 75% Na and 25% Tb", "family": "dipole layers between amorphous silica and largely crystalline hafnia", "design": {"dopant": "Na", "codopant": "Tb", "share": 25}, "added_cations_1e14_per_cm2": {"Na": 5.44, "Tb": 1.81}, "method": "Learned potentials made this structure. NEP89 quenched the two films, and PET-MAD relaxed them, and then, with every mass set to 25 u, melted the middle of the stack at 5000 K, held it at 3200 K for 4.5 ps, cooled it to 1400 K in 9 ps and then to 100 K, and relaxed it. r²SCAN in our DFT code at 500 eV (PAW, Γ point, dipole correction) then relaxed it for up to 12 steps, towards 0.12 eV/Å. Atoms tagged 0 stayed where the potentials put them, and those tagged 2 moved as one body. The undoped stacks' and crystalline oxides' values were calculated beforehand in our DFT code, with the same PAW files. A threshold shift is the vacuum step of a blank, which is the same stack with a layer of HfO₂, less this stack's. The learned potential is poor for open 4f shells, so it melted Y in place of Tb, and only the DFT relaxation tells the two apart. There Tb is trivalent, with its 4f electrons held in the core, so their levels are left out of the gap.", "check_against_measurements": "This method missed its check: for six elements, differences between mean shifts were 0.32 V off, where 0.25 was allowed and predicting no change gives 0.44. That supports a large change's direction, and not its size. The other quantities are unchecked. No measured shift was compared for Na. No measured shift was compared for Tb.", "limits": "There is no silicon channel, gate metal or fixed charge, and the layer was put at the interface by hand. The potentials have no explicit long-range electrostatics. PET-MAD's energies favour large dipoles more than r²SCAN's do, so it probably exaggerates differences between layers. The slab's free faces can set its gap. The melt's height is fixed by an assumed volume for each oxide, which the added thickness mostly repeats.", "note": "This is one small glass. Its step scatters from glass to glass by 0.6 to 1.2 V, depending on the layer, so only the mean of many is a prediction. A state's shares are as our DFT code divides it among the atoms, and another division would give other shares.", "caution": "Some of these results are doubtful; see the notes after them.", "zero_of_the_shifts": "The blank only adds HfO₂ to HfO₂, which should shift nothing, yet its vacuum step lies 0.26 ± 0.05 V from that of the stack with no layer, for an unknown cause. So the zero of these shifts is unsure by about that much, and those from the blank were mostly more negative than the measured ones.", "threshold_shift_of_all_cells_V": {"mean": -1.317, "standard_error": 0.083, "cells": 126, "mean_from_the_stack_with_no_layer": -1.059}, "r2SCAN": {"vacuum_step_hafnia_less_silica_eV": 0.141, "slab_gap_eV": 3.523, "highest_filled_state_shares": {"O": 0.91, "Si": 0.0, "Hf": 0.04, "Tb": 0.0, "Na": 0.05}, "lowest_empty_state_shares": {"O": 0.66, "Si": 0.18, "Hf": 0.01, "Tb": 0.04, "Na": 0.11}, "threshold_shift_V": -1.786, "largest_force_left_eV_per_angstrom": 0.061, "dopants": {"Na": {"effective_coordination_number": 3.32, "oxygen_bond_angstrom": 2.308, "share_of_its_oxygens_on_Si": 0.62, "share_of_its_oxygens_on_Hf": 0.44}, "Tb": {"effective_coordination_number": 4.07, "oxygen_bond_angstrom": 2.165, "share_of_its_oxygens_on_Si": 0.5, "share_of_its_oxygens_on_Hf": 0.5}}, "Si_O_Si_bridges": 44, "oxygens_on_one_Si": 8, "O_O_bonds": 0}, "structure_from_the_learned_potentials": {"cell_angstrom": [10.5, 10.5, 28.0], "elements": "O Si Si O O Si Si O O Si O O Si O O O O O Si O O O O O O O O O Si O O Si O O O Si Si O O O Si O O O Si O O Si O O Si Si Si O Si O O O O Si O O Si Si Si O Si Si O O O O O O Hf O Hf Hf O O O O Hf Hf O Hf O O O O O O Hf Hf O O Hf Hf O O Hf O O Hf Hf O O O O Hf Hf O O Hf O O Hf O O O O O Hf O O Hf O Hf O Hf O O O O Hf O O O Hf O O O O Hf O O Tb Na Na O O O Na Na Na O Na Tb", "tags": "01110100000101101000111101010101000000001111011110100011100101011101100111221122212122111222121122112212222111121121112212121211122222121122112111111111111111", "positions_angstrom": [[0.079, 10.281, 7.513], [9.179, 8.866, 15.47], [7.404, 5.69, 10.845], [1.275, 3.534, 9.67], [1.404, 2.57, 7.309], [7.069, 3.367, 8.96], [5.028, 10.358, 6.877], [2.867, 2.865, 5.199], [10.083, 4.404, 7.533], [9.795, 4.608, 5.921], [2.537, 8.238, 8.281], [8.575, 2.964, 9.418], [1.362, 2.436, 5.688], [9.261, 8.886, 11.922], [3.375, 0.162, 10.175], [9.0, 10.304, 5.354], [8.442, 6.925, 10.355], [5.268, 10.115, 8.456], [1.043, 3.939, 8.109], [8.203, 4.44, 5.57], [8.507, 9.331, 9.248], [5.945, 6.35, 11.279], [10.215, 2.74, 11.615], [0.27, 8.599, 9.946], [4.459, 1.349, 6.574], [7.894, 1.551, 11.543], [0.972, 0.906, 5.297], [4.567, 8.214, 10.142], [0.024, 10.211, 5.875], [1.325, 4.816, 12.01], [4.045, 9.175, 6.344], [6.257, 1.489, 11.262], [6.815, 3.069, 7.353], [0.403, 8.743, 5.354], [2.076, 5.134, 7.714], [9.358, 0.05, 8.565], [3.682, 5.298, 7.936], [0.218, 3.483, 5.161], [10.279, 6.094, 5.471], [7.656, 1.917, 5.234], [4.526, 6.683, 10.617], [1.227, 9.835, 12.821], [8.555, 3.747, 15.42], [2.334, 2.413, 11.906], [0.621, 7.326, 6.094], [4.095, 5.53, 9.496], [8.126, 7.674, 15.579], [4.69, 9.849, 9.957], [5.892, 10.445, 10.929], [2.228, 7.192, 5.884], [0.133, 8.691, 12.781], [4.264, 2.882, 6.045], [7.805, 0.562, 6.099], [8.265, 0.832, 7.644], [9.124, 2.076, 10.633], [6.041, 2.432, 9.873], [6.985, 4.915, 9.418], [6.435, 10.212, 6.095], [4.238, 3.925, 7.302], [1.746, 6.289, 11.524], [4.31, 6.599, 7.182], [1.467, 6.435, 9.934], [3.308, 7.849, 6.892], [1.199, 3.359, 11.322], [1.161, 7.686, 8.942], [9.937, 0.893, 9.832], [7.058, 3.302, 5.782], [9.156, 8.359, 10.373], [3.35, 6.504, 11.78], [5.545, 3.432, 5.165], [0.199, 7.421, 7.679], [7.952, 4.854, 12.055], [9.74, 7.367, 19.194], [1.977, 2.024, 17.06], [4.24, 3.778, 21.314], [0.358, 3.781, 22.788], [5.676, 8.899, 18.744], [3.202, 7.162, 17.237], [5.655, 5.533, 20.831], [3.125, 5.528, 21.026], [2.799, 0.277, 22.836], [4.384, 9.0, 17.237], [6.903, 2.027, 22.414], [0.65, 5.507, 18.68], [8.377, 5.529, 21.026], [6.904, 9.027, 22.414], [9.854, 2.117, 17.19], [1.911, 5.462, 17.005], [9.778, 3.772, 19.172], [8.049, 7.277, 22.838], [5.608, 3.781, 22.786], [5.652, 2.031, 20.828], [3.168, 3.784, 17.191], [1.654, 9.026, 22.415], [8.724, 10.397, 15.355], [9.688, 5.576, 17.307], [1.654, 5.527, 22.416], [4.241, 7.279, 21.315], [1.865, 9.26, 16.912], [4.464, 5.514, 17.111], [1.654, 2.028, 22.414], [0.358, 0.281, 22.787], [4.509, 2.093, 17.163], [9.491, 3.778, 21.314], [9.49, 7.28, 21.314], [0.357, 7.283, 22.79], [0.403, 2.032, 20.83], [6.964, 3.832, 18.917], [9.749, 0.229, 19.079], [8.371, 7.185, 17.626], [5.804, 5.507, 18.664], [3.126, 9.027, 21.026], [1.87, 0.274, 18.924], [8.44, 3.833, 17.353], [8.049, 0.277, 22.837], [1.746, 7.331, 18.731], [8.628, 0.439, 17.324], [4.432, 3.807, 19.122], [2.799, 7.275, 22.838], [3.126, 2.03, 21.025], [7.358, 9.432, 17.844], [8.376, 9.029, 21.026], [3.27, 0.375, 17.332], [2.8, 3.778, 22.839], [3.34, 0.406, 15.164], [9.49, 0.279, 21.313], [4.744, 0.31, 19.104], [5.731, 2.217, 18.731], [7.267, 1.822, 17.484], [4.239, 0.279, 21.313], [5.607, 0.283, 22.787], [0.405, 5.533, 20.831], [8.376, 2.03, 21.024], [5.607, 7.282, 22.789], [0.68, 9.059, 18.656], [0.404, 9.032, 20.83], [3.144, 7.383, 15.248], [4.422, 7.214, 19.14], [6.904, 5.527, 22.415], [5.654, 9.032, 20.831], [6.917, 7.22, 19.007], [7.193, 5.566, 17.133], [8.05, 3.777, 22.838], [0.698, 2.077, 18.703], [1.804, 3.788, 18.849], [9.815, 8.843, 17.021], [2.188, 9.15, 14.785], [1.416, 0.294, 10.887], [8.048, 5.713, 14.445], [5.489, 2.076, 12.533], [0.858, 7.279, 12.406], [10.332, 8.46, 14.386], [3.743, 5.603, 14.221], [0.4, 3.42, 15.483], [7.849, 2.954, 13.478], [3.184, 3.615, 15.086], [3.646, 2.305, 9.684], [3.626, 2.038, 13.764]]}, "structure_after_r2SCAN": {"cell_angstrom": [10.5, 10.5, 28.0], "elements": "O Si Si O O Si Si O O Si O O Si O O O O O Si O O O O O O O O O Si O O Si O O O Si Si O O O Si O O O Si O O Si O O Si Si Si O Si O O O O Si O O Si Si Si O Si Si O O O O O O Hf O Hf Hf O O O O Hf Hf O Hf O O O O O O Hf Hf O O Hf Hf O O Hf O O Hf Hf O O O O Hf Hf O O Hf O O Hf O O O O O Hf O O Hf O Hf O Hf O O O O Hf O O O Hf O O O O Hf O O Tb Na Na O O O Na Na Na O Na Tb", "tags": "01110100000101101000111101010101000000001111011110100011100101011101100111221122212122111222121122112212222111121121112212121211122222121122112111111111111111", "positions_angstrom": [[0.079, 10.281, 7.513], [9.031, 9.273, 15.132], [7.375, 5.691, 10.728], [1.244, 3.566, 9.664], [1.404, 2.57, 7.309], [7.089, 3.35, 8.945], [5.028, 10.358, 6.877], [2.867, 2.865, 5.199], [10.083, 4.404, 7.533], [9.795, 4.608, 5.921], [2.537, 8.238, 8.281], [8.604, 3.004, 9.423], [1.362, 2.436, 5.688], [9.125, 8.824, 11.809], [3.448, 0.258, 10.177], [9.0, 10.304, 5.354], [8.39, 6.9, 10.169], [5.268, 10.115, 8.456], [1.043, 3.939, 8.109], [8.203, 4.44, 5.57], [8.463, 9.333, 9.163], [5.938, 6.352, 11.226], [10.252, 2.729, 11.614], [0.213, 8.609, 9.892], [4.459, 1.349, 6.574], [7.935, 1.533, 11.518], [0.972, 0.906, 5.297], [4.542, 8.245, 10.159], [0.024, 10.211, 5.875], [1.196, 4.896, 11.999], [4.045, 9.175, 6.344], [6.308, 1.48, 11.238], [6.815, 3.069, 7.353], [0.403, 8.743, 5.354], [2.076, 5.134, 7.714], [9.358, 0.05, 8.565], [3.682, 5.298, 7.936], [0.218, 3.483, 5.161], [10.279, 6.094, 5.471], [7.656, 1.917, 5.234], [4.5, 6.705, 10.612], [1.102, 9.97, 12.449], [8.442, 4.114, 15.104], [2.41, 2.579, 11.834], [0.621, 7.326, 6.094], [4.077, 5.541, 9.494], [7.966, 8.086, 15.197], [4.716, 9.876, 9.968], [5.933, 10.431, 10.94], [2.228, 7.192, 5.884], [0.056, 8.803, 12.584], [4.264, 2.882, 6.045], [7.805, 0.562, 6.099], [8.265, 0.832, 7.644], [9.15, 2.095, 10.628], [6.093, 2.377, 9.824], [6.918, 4.904, 9.33], [6.435, 10.212, 6.095], [4.238, 3.925, 7.302], [1.72, 6.349, 11.553], [4.31, 6.599, 7.182], [1.475, 6.473, 9.948], [3.308, 7.849, 6.892], [1.187, 3.441, 11.315], [1.154, 7.695, 8.942], [9.932, 0.903, 9.811], [7.058, 3.302, 5.782], [9.089, 8.33, 10.262], [3.334, 6.517, 11.777], [5.545, 3.432, 5.165], [0.199, 7.421, 7.679], [7.985, 4.857, 11.9], [9.548, 7.78, 18.819], [1.833, 2.452, 16.725], [4.051, 4.205, 20.941], [0.169, 4.208, 22.416], [5.516, 9.333, 18.38], [3.022, 7.595, 16.941], [5.466, 5.96, 20.458], [2.937, 5.955, 20.653], [2.611, 0.704, 22.464], [4.218, 9.433, 16.89], [6.715, 2.454, 22.042], [0.461, 5.939, 18.326], [8.188, 5.955, 20.654], [6.716, 9.453, 22.042], [9.711, 2.508, 16.82], [1.754, 5.898, 16.701], [9.586, 4.193, 18.791], [7.86, 7.703, 22.465], [5.42, 4.208, 22.414], [5.464, 2.458, 20.456], [2.999, 4.22, 16.904], [1.466, 9.452, 22.043], [8.592, 10.803, 14.956], [9.527, 6.007, 16.922], [1.465, 5.954, 22.044], [4.052, 7.705, 20.943], [1.701, 9.631, 16.586], [4.311, 5.943, 16.745], [1.465, 2.454, 22.042], [0.17, 0.708, 22.415], [4.371, 2.509, 16.76], [9.303, 4.205, 20.942], [9.302, 7.706, 20.942], [0.169, 7.709, 22.418], [0.215, 2.458, 20.458], [6.779, 4.256, 18.558], [9.556, 0.651, 18.714], [8.198, 7.589, 17.246], [5.639, 5.932, 18.298], [2.938, 9.454, 20.654], [1.681, 0.688, 18.58], [8.278, 4.239, 17.022], [7.861, 0.703, 22.464], [1.561, 7.755, 18.431], [8.473, 0.858, 16.946], [4.253, 4.22, 18.741], [2.61, 7.702, 22.466], [2.937, 2.456, 20.652], [7.16, 9.892, 17.459], [8.187, 9.455, 20.654], [3.102, 0.78, 17.034], [2.611, 4.204, 22.467], [3.213, 0.782, 14.911], [9.301, 0.706, 20.94], [4.554, 0.746, 18.736], [5.565, 2.635, 18.356], [7.119, 2.245, 17.136], [4.051, 0.705, 20.941], [5.419, 0.709, 22.414], [0.216, 5.959, 20.459], [8.188, 2.456, 20.652], [5.419, 7.708, 22.417], [0.493, 9.471, 18.313], [0.216, 9.458, 20.458], [3.075, 7.767, 14.948], [4.248, 7.636, 18.768], [6.716, 5.954, 22.043], [5.466, 9.458, 20.459], [6.741, 7.651, 18.617], [7.029, 5.97, 16.76], [7.861, 4.204, 22.466], [0.523, 2.49, 18.348], [1.609, 4.21, 18.523], [9.614, 9.284, 16.69], [2.119, 9.516, 14.452], [1.468, 0.499, 10.663], [8.155, 6.047, 14.097], [5.56, 2.191, 12.448], [0.825, 7.374, 12.382], [10.272, 8.785, 14.195], [4.156, 6.028, 14.315], [0.29, 3.789, 15.107], [7.747, 3.043, 13.372], [3.097, 4.107, 14.819], [3.753, 2.437, 9.87], [3.711, 2.442, 13.709]]}, "notes_on_the_results": {"known_limit": "Where our DFT code holds a lanthanide's 4f shell in the core, it uses pslibrary's PAW files with an added f projector. That projector was set by agreement with VASP, so a repeat in VASP isn't wholly independent. "}, "run_times": ["melt and quench of 2 cells with the learned potential PET-MAD, 64 runs (158 atoms): 2,491 to 6,196 s each on 4 vCPUs (AMD EPYC, Intel Xeon).", "r²SCAN relaxation in our DFT code, 127 runs (158 atoms): 100 to 1,220 s each on 16 vCPUs (AMD EPYC, Intel Xeon).", "HSE06 single point in our DFT code, 4 runs (158 atoms): 748 to 918 s each on 16 vCPUs (Intel Xeon)."]}